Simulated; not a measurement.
{"formula": "SrSnGeBr6", "space_group": "P4_2nm", "property": "electric field gradients and quadrupole couplings", "method": {"name": "r²SCAN+rVV10", "program": "dft", "known_error": "In our tests on 74 crystals, 83 quadrupole couplings of various elements lay typically 10% from the measured ones, and within 25% four times in five, though small ones can be far off."}, "notes": ["The gradients are for atoms at rest. Vzz is the tensor's principal value of largest size. A coupling is the size of eQVzz/h, for the isotope's tabulated quadrupole moment Q (Stone, IAEA, INDC(NDS)-0833, 2021). A site's number counts its element's sites in the structure's order.", "Spin–orbit coupling is left out, which can move the gradients at and beside Sn. In our tests it moved some heavy elements' by next to nothing, and Bi's in Bi₂Se₃ by over half.", "The remaining notes are on the crystal's structure and ground state.", "The gap of a halide in r²SCAN+rVV10 is typically 25 to 35% too narrow, by our tests.", "With spin–orbit coupling a gap in r²SCAN+rVV10 is usually too narrow, so it needn't be nearer the real one than the gap without."], "structure": {"cell": {"a": 6.886, "c": 13.143}, "sites": [["Sr", "2a", 0, 0, 0], ["Sn", "2a", 0, 0, 0.3325], ["Ge", "2a", 0, 0, 0.6681], ["Br", "4c", 0.1916, 0.1916, 0.5069], ["Br", "4c", 0.1966, 0.1966, 0.8204], ["Br", "4c", 0.2115, 0.2115, 0.1705]], "relaxed_in": "r²SCAN+rVV10", "starting_structure": "a calculated one from the Alexandria database"}, "values": {"sites": {"Sr": {"Vzz_1e21_V_per_m2": 1.64, "asymmetry": 0.37, "isotope": "87Sr", "quadrupole_coupling_size_MHz": 12.1, "highest_NQR_line_MHz": 1.99}, "Sn": {"Vzz_1e21_V_per_m2": -2.06, "asymmetry": 0.11}, "Ge": {"Vzz_1e21_V_per_m2": -1.0, "asymmetry": 0.25, "isotope": "73Ge", "quadrupole_coupling_size_MHz": 4.76, "highest_NQR_line_MHz": 0.789}, "Br1": {"Vzz_1e21_V_per_m2": -16.5, "asymmetry": 0.29, "Vzz_axis": "at right angles to c", "isotope": "79Br", "quadrupole_coupling_size_MHz": 123, "highest_NQR_line_MHz": 62.6}, "Br2": {"Vzz_1e21_V_per_m2": 21.7, "asymmetry": 0.74, "Vzz_axis": "at 18° to its shortest bond (to Ge)", "isotope": "79Br", "quadrupole_coupling_size_MHz": 162, "highest_NQR_line_MHz": 88.1}, "Br3": {"Vzz_1e21_V_per_m2": 21.7, "asymmetry": 0.78, "Vzz_axis": "at 16° to its shortest bond (to Ge)", "isotope": "79Br", "quadrupole_coupling_size_MHz": 162, "highest_NQR_line_MHz": 88.9}}}, "ground_state": {"method": "r²SCAN+rVV10", "program": "dft", "energy_above_hull_meV_per_atom": 66, "magnetic_order": "none"}, "notes_on_the_results": {"notes": ["By Löwdin's projections, Br1's p orbital along the axis of Vzz holds 1.91 electrons, and the two across it 1.73 each on average; Br2's p orbital along the axis of Vzz holds 1.63 electrons, and the two across it 1.86 each on average; Br3's p orbital along the axis of Vzz holds 1.64 electrons, and the two across it 1.87 each on average. These counts move charge from anions to cations, so they compare only between sites with like neighbours, and to about 0.03 electron. In our tests such counts followed large changes of a gradient, but not always those of about 10%."]}, "run_times": {"this_property": ["r²SCAN+rVV10 single point with electric field gradients (18 atoms, 64 k-points): 78 s on 4 vCPUs (Intel Xeon).", "r²SCAN+rVV10 single point (18 atoms, 64 k-points): 1.9 min on 4 vCPUs (Intel Xeon).", "Together these used 13 vCPU-minutes."]}}